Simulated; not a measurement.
{"formula": "BaSr3Te4", "space_group": "Pm-3m", "property": "large polarons", "method": {"name": "r²SCAN+rVV10, by Fröhlich's model and Feynman's solution of it, from the band masses, the Born charges and the vibrations at Γ, with the response to a field in r²SCAN", "program": "dft", "known_error": "In our tests on six simple semiconductors and halides, the electrons' coupling lay within 20% of the value that follows from measurements in five (listed by Devreese, arXiv:cond-mat/0004497) and was half of it in CuCl (whose measured phonon we took from memory), and holes, edges of d or f bands and compounds of Pb, Bi or Po weren't tested."}, "notes": ["Spin–orbit coupling is left out. Where an edge is made of the levels of Te, other than s levels, it can change that carrier's mass severalfold, and the other values change with the mass.", "Masses are in electron masses, at the polar phonons' energy from each band edge, and α is the Fröhlich coupling. The model leaves out short-range forces, which can trap a carrier whatever its α.", "The remaining notes are on the crystal's structure and ground state.", "The gap in r²SCAN+rVV10 is typically 20 to 30% too narrow, by our tests.", "With spin–orbit coupling a gap in r²SCAN+rVV10 is usually too narrow, so it needn't be nearer the real one than the gap without."], "structure": {"cell": {"a": 6.766}, "sites": [["Ba", "1a", 0, 0, 0], ["Sr", "3c", 0, 0.5, 0.5], ["Te", "1b", 0.5, 0.5, 0.5], ["Te", "3d", 0.5, 0, 0]], "relaxed_in": "r²SCAN+rVV10", "starting_structure": "a calculated one from the Alexandria database"}, "values": {"electron_frohlich_coupling": 1.57, "electron_polaron_binding_meV": 31, "electron_polaron_mass_m_e": 0.51, "hole_frohlich_coupling": 1.84, "hole_polaron_binding_meV": 36, "hole_polaron_mass_m_e": 0.87, "mean_longitudinal_polar_phonon_meV": 19}, "ground_state": {"method": "r²SCAN+rVV10", "program": "dft", "energy_above_hull_meV_per_atom": 20, "magnetic_order": "none"}, "notes_on_the_results": {"notes": ["ε∞ is 5.38 and ε₀ is 10.8, and 1/ε∞ − 1/ε₀, as a mean over directions, is 0.0936. The longitudinal polar modes that screen most lie at about 20 meV.", "Electrons, at Γ: the conductivity mass is 0.38, and α uses ⟨√m⟩² = 0.40, over 3 bands. Summed over the polar modes, α is 1.57, and with a mean phonon of 19 meV the length √(ħ/2mω) is 22.3 Å. The polaron is bound by 30.9 meV, and its mass is 0.51. The bands' mixing, which is left out, would make the polaron heavier. By direction and band, the masses run from about 0.26 to 1.1 or more, so one mass stands for them only roughly.", "Holes, at Γ: the conductivity mass is 0.61, and α uses ⟨√m⟩² = 0.55, over 3 bands. Summed over the polar modes, α is 1.84, and with a mean phonon of 19 meV the length √(ħ/2mω) is 19.0 Å. The polaron is bound by 36.4 meV, and its mass is 0.87. The bands' mixing, which is left out, would make the polaron heavier. By direction and band, the masses run from about 0.17 to 1.1 or more, so one mass stands for them only roughly."]}, "run_times": {"this_property": ["r²SCAN+rVV10 finite-difference Γ-point phonons with their ground state (8 atoms, 54 k-points): 26 s on 16 vCPUs (AMD EPYC).", "r²SCAN DFPT permittivity and Born charges with their ground state (8 atoms, 54 k-points, further k-points of its own for the field's response): 34 s on 4 vCPUs (AMD EPYC).", "r²SCAN+rVV10 single point with band energies (8 atoms, 32 k-points, bands at 49 k-points): 10 s on 4 vCPUs (AMD EPYC).", "Together these used 9.9 vCPU-minutes."]}}